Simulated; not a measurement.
{"formula": "Hf4PdGa", "space_group": "I422", "property": "electric field gradients and quadrupole couplings", "method": {"name": "r²SCAN", "program": "our DFT code", "known_error": "In our tests on 74 crystals, 83 quadrupole couplings of various elements lay typically 10% from the measured ones, and within 25% four times in five, though small ones can be far off."}, "notes": ["The gradients are for atoms at rest. Vzz is the tensor's principal value of largest size. A coupling is the size of eQVzz/h, for the isotope's tabulated quadrupole moment Q (Stone, IAEA, INDC(NDS)-0833, 2021).", "Spin–orbit coupling is left out, which can move the gradients at and beside Hf. In our tests it moved some heavy elements' by next to nothing, and Bi's in Bi₂Se₃ by over half.", "The gradient at Pd is what is left of large parts that cancel. In our repeats of gradients over 0.3 × 10²¹ V/m² that passed our other checks, our DFT code's and VASP's sizes differed by over a quarter at 3 of 36 sites of Pd and 12 of 55 of Pt."], "caution": "Some of these results are doubtful; see the notes after them.", "structure": {"cell": {"a": 6.665, "c": 5.278}, "sites": [["Hf", "8j", 0.1558, 0.6558, 0.25], ["Pd", "2a", 0, 0, 0], ["Ga", "2b", 0, 0, 0.5]], "relaxed_in": "r²SCAN", "starting_structure": "a calculated one from the Alexandria database"}, "values": {"sites": {"Hf": {"Vzz_1e21_V_per_m2": 10.2, "asymmetry": 0.87, "isotope": "177Hf", "quadrupole_coupling_size_MHz": 835, "highest_NQR_line_MHz": 164}, "Pd": {"Vzz_1e21_V_per_m2": -1.82, "asymmetry": 0.0, "isotope": "105Pd", "quadrupole_coupling_size_MHz": 29.0, "highest_NQR_line_MHz": 8.71}, "Ga": {"Vzz_1e21_V_per_m2": 7.11, "asymmetry": 0.0, "Vzz_axis": "along c (towards a neighbouring Pd)", "isotope": "69Ga", "quadrupole_coupling_size_MHz": 29.4, "highest_NQR_line_MHz": 14.7}}}, "ground_state": {"method": "r²SCAN", "program": "our DFT code", "energy_above_hull_meV_per_atom": 54, "magnetic_order": "none"}, "notes_on_the_results": {"notes": ["By Löwdin's projections, Ga's p orbital along the axis of Vzz holds 0.84 electrons, and the two across it 0.98 each on average. These counts move charge from anions to cations, so they compare only between sites with like neighbours, and to about 0.03 electron. In our tests an imbalance of under 0.2 electron followed the gradient poorly.", "At Hf and Pd, a coarser mesh of k-points may change the gradient by up to a quarter, or by 0.04 × 10²¹ V/m² where it is small.", "Where the asymmetry is near 1, Vzz's sign and axis say little."]}, "run_times": {"this_property": ["Our DFT code, r²SCAN single point with electric field gradients (6 atoms, 16×16×16 k-mesh): 45 s on 16 vCPUs (Intel Xeon).", "Our DFT code, r²SCAN single point with electric field gradients (6 atoms, 1,536 k-points): 40 s on 4 vCPUs (Intel Xeon).", "Our DFT code, r²SCAN single point (6 atoms, 768 k-points): 32 s on 4 vCPUs (Intel Xeon).", "Together these used 17 vCPU-minutes."]}}